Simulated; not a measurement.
{"material": "amorphous La₂Hf₂O₇", "defect": "electrons trapped by the film itself, singly and as a closed-shell pair", "method": "These results are calculated by density functional theory, in the hybrid HSE06 unless a key names another functional. The film is modelled by 6 periodic cells, with no surface, which were chosen from 8 for a low energy and a wide gap. First the learned potential PET-MAD-S 1.6 quenched them from the melt at about 80 K/ps, with springs to keep hot anions from pairing. r²SCAN then aged each by keeping whichever of over 100 local disturbances lowered it, and r²SCAN+rVV10 relaxed it to zero stress. Plain r²SCAN then relaxed its atoms once more. Each site is one cell, with the deepest trap that was found in it at each charge. A pair can lie elsewhere than a single carrier, or switch several bonds, so U needn't be one trap's. Our plane-wave PAW DFT code relaxed each charge at fixed volume and spin, first in r²SCAN (500 eV) from distorted starts and from the neighbouring charges' structures, and then in HSE06 (450 eV) from the best of those, at Γ. Spin–orbit coupling and zero-point motion are left out. Charged cells have Kumagai and Oba's correction, and vertical levels that of Gake et al., both in our own code, with the film's dielectric constants from perturbation theory in r²SCAN, at Γ in one to three of its cells.", "known_error": "In our tests, mostly on vacancies, H and main-group guests in oxides and nitrides, a site's thermodynamic level in HSE06 moved by 0.05 eV in VASP at the same structures (root mean square), by 0.2 in a cell four times as large, and by 0.2 with 60% more starts, which moved a mean of six sites by 0.1. Most hardly moved, and a few by 1 eV or more. Those starts moved HSE06's vertical levels by 0.4 eV, and formation energies in both HSE06 and r²SCAN by 0.2, apart from two sites in Si₃N₄. Where we compared them, HSE06's gaps of such cells lay from about 1.5 eV under measured ones (SiO₂ and AlN) to about 1 over (Nb₂O₅), so whether a level near an edge is in a real film's gap isn't settled.", "check_against_measurements": "In HSE06, eleven vertical levels in amorphous oxides were 0.9 eV from measured absorption, photoemission and detrapping energies (root mean square), which misses our bar of 0.6, though an absorption also has the attraction that these leave out. The error in a change was 1.2 eV, against 2.1 for predicting none. HSE06's thermodynamic levels in two silicate glasses failed against redox potentials in melts: under 80% of pairs were in order, and changes were worse than predicting none. A melt compensates each charge and these cells don't, and the errors follow the defect's charge, by about 1 eV for each unit.", "definitions": "A level is the Fermi level at which two relaxed charges are equal in energy, whatever barrier lies between them. A vertical level keeps the atoms of its first charge, and has no attraction between electron and hole. Each method's edges are its own highest filled and lowest empty levels of the same cell with nothing added. They can be tail states, and they and the film's own traps can lie on the miscoordinated atoms that a fast quench leaves. U is the level at which a charge gains an electron less that at which it loses one. A carrier counts as spread if under about half of it lies in a sphere of 15 atoms' volume. So small a cell can't hold a shallow, hydrogen-like state. A state with no unpaired electron is spin-restricted. Each method has its own state of each charge, which is the lowest that it found, except that one with a spread carrier has to be 0.7 eV lower to count. Charges that weren't tried can be lower, as the film itself can trap further carriers. A bond is any contact within 0.45 Å of the covalent radii's sum that no third atom bridges at over 80°. An atom's spin or share is that in its Voronoi cell.", "charges_tried": ["0", "−1", "−2"], "site": "3 of 6", "the_host_cells_atoms_by_number_of_bonds_in_r2scan": {"Hf": {"5": 3, "6": 16, "7": 1}, "La": {"5": 1, "6": 3, "7": 7, "8": 8, "9": 1}, "O": {"3": 20, "4": 47, "5": 3}}, "structure_before_relaxing_made_from_the_r2scan_host": {"lattice_angstrom": [[11.878, 0.213, 0.035], [0.215, 11.761, 0.107], [0.031, 0.102, 11.601]], "positions_angstrom": {"Hf1": [8.32, 0.22, 1.72], "Hf2": [8.9, 5.42, 9.93], "Hf3": [9.6, 3.2, 1.26], "Hf4": [8.86, 8.99, 3.37], "Hf5": [3.09, 10.81, 6.84], "Hf6": [11.25, 7.83, 5.2], "Hf7": [8.63, 0.11, 5.78], "Hf8": [8.34, 3.37, 7.38], "Hf9": [8.2, 1.29, 10.08], "Hf10": [3.01, 11.13, 1.53], "Hf11": [10.87, 5.51, 7.36], "Hf12": [6.69, 7.65, 9.82], "Hf13": [4.72, 1.98, 1.8], "Hf14": [6.96, 2.97, 3.93], "Hf15": [0.87, 2.73, 1.65], "Hf16": [2.46, 3.64, 7.59], "Hf17": [12.36, 8.85, 8.2], "Hf18": [5.81, 8.55, 2.03], "Hf19": [3.46, 4.99, 1.31], "Hf20": [4.3, 4.86, 4.51], "La21": [11.92, 11.23, 11.11], "La22": [5.7, 1.19, 7.35], "La23": [5.98, 11.13, 4.28], "La24": [7.05, 5.65, 1.49], "La25": [11.6, 6.52, 1.8], "La26": [3.09, 8.28, 11.35], "La27": [5.18, 4.05, 9.68], "La28": [0.02, 12.08, 7.2], "La29": [9.1, 9.24, 11.42], "La30": [11.3, 2.83, 9.51], "La31": [7.27, 6.34, 5.54], "La32": [2.79, 1.07, 9.82], "La33": [2.66, 8.25, 4.17], "La34": [1.42, 5.57, 10.1], "La35": [-1.32, 3.19, 4.52], "La36": [8.71, 8.99, 7.62], "La37": [4.11, 7.35, 7.68], "La38": [5.72, 10.82, 10.55], "La39": [2.62, 1.7, 4.64], "La40": [11.44, -0.19, 3.33], "O41": [7.03, 1.4, 5.2], "O42": [1.76, 3.27, 9.64], "O43": [10.84, 7.6, 7.4], "O44": [2.39, 10.52, -0.37], "O45": [8.33, 1.93, 0.34], "O46": [7.36, 10.03, 2.22], "O47": [9.73, 1.57, 2.54], "O48": [10.02, 0.65, 9.77], "O49": [0.94, 5.0, 7.61], "O50": [10.21, 10.87, 1.39], "O51": [0.65, 0.71, 9.46], "O52": [1.02, 7.27, 0.22], "O53": [3.57, 5.73, 11.05], "O54": [6.6, 7.38, 7.77], "O55": [8.24, 3.83, 5.38], "O56": [6.61, 1.35, 2.47], "O57": [8.28, 1.33, 7.6], "O58": [9.63, 7.95, 1.83], "O59": [4.84, 8.41, 9.79], "O60": [9.13, 5.0, 0.32], "O61": [3.68, 9.11, 6.22], "O62": [1.93, 9.9, 2.62], "O63": [4.82, 9.22, 3.61], "O64": [3.64, 5.18, 8.39], "O65": [3.09, 3.83, 5.69], "O66": [1.45, 10.37, 8.0], "O67": [6.83, 5.65, 10.36], "O68": [10.8, 9.4, 4.0], "O69": [7.43, 9.58, 9.54], "O70": [8.7, 3.3, 9.53], "O71": [5.19, 3.88, 1.0], "O72": [4.59, 9.8, 0.91], "O73": [10.36, 1.11, 5.24], "O74": [10.9, 5.29, 9.55], "O75": [10.77, 5.75, 5.37], "O76": [11.31, 2.68, 0.22], "O77": [8.23, 3.85, 2.61], "O78": [10.13, 10.65, 6.89], "O79": [1.21, 0.68, 1.27], "O80": [7.32, 10.61, 6.35], "O81": [3.87, 0.41, 2.86], "O82": [4.89, 2.86, 3.86], "O83": [4.78, 6.4, 5.62], "O84": [0.61, 7.05, 3.71], "O85": [8.97, 8.03, 5.23], "O86": [11.13, 9.45, 9.7], "O87": [3.12, 5.68, 3.22], "O88": [3.99, 2.48, 8.36], "O89": [1.44, 4.62, 0.89], "O90": [6.41, 3.6, 7.66], "O91": [7.94, 11.42, 11.49], "O92": [1.64, 11.42, 5.45], "O93": [8.78, 5.41, 7.77], "O94": [8.81, 7.41, 9.81], "O95": [6.26, 4.95, 3.9], "O96": [1.96, 7.69, 9.03], "O97": [2.93, 2.95, 2.04], "O98": [4.73, 6.87, 1.54], "O99": [4.23, 11.32, 8.5], "O100": [11.12, 4.16, 2.37], "O101": [0.59, 2.06, 3.55], "O102": [10.52, 3.43, 7.15], "O103": [0.98, 8.34, 6.09], "O104": [6.22, 1.19, 9.64], "O105": [4.39, 12.73, 11.95], "O106": [6.98, 8.09, 11.87], "O107": [1.58, 1.91, 6.97], "O108": [7.24, 7.52, 3.21], "O109": [8.74, 11.14, 3.92], "O110": [4.19, 0.26, 5.72]}}, "gap_in_hse06_ev": 5.34, "gap_in_r2scan_ev": 4.25, "levels": [{"charges": "0/−1", "above_valence_edge_in_hse06_ev": 4.67, "below_conduction_edge_in_hse06_ev": 0.68, "above_valence_edge_in_r2scan_ev": 3.86}, {"charges": "−1/−2", "above_valence_edge_in_hse06_ev": 4.83, "below_conduction_edge_in_hse06_ev": 0.51, "above_valence_edge_in_r2scan_ev": 4.11}, {"charges": "0/−2", "above_valence_edge_in_hse06_ev": 4.75, "below_conduction_edge_in_hse06_ev": 0.59, "above_valence_edge_in_r2scan_ev": 3.99}], "vertical_levels": [{"from_charge": "−1", "to_charge": "0", "above_valence_edge_in_hse06_ev": 3.44, "below_conduction_edge_in_hse06_ev": 1.91}, {"from_charge": "−2", "to_charge": "−1", "above_valence_edge_in_hse06_ev": 3.36, "below_conduction_edge_in_hse06_ev": 1.99}], "u_by_charge_in_hse06_ev": {"−1": 0.16}, "states_in_hse06": [{"charge": "0", "unpaired_electrons": 0, "lowest_of_the_charges_tried_at_fermi_levels": "below 4.67 eV", "unpaired_electrons_tried_in_either_method": [0], "starts": {"HSE06": 1, "r²SCAN": 2}, "largest_force_ev_per_angstrom": 0.028}, {"charge": "−1", "unpaired_electrons": 1, "carriers": "bound", "lowest_of_the_charges_tried_at_fermi_levels": "above 4.67 eV and below 4.83 eV", "correction_included_in_hse06_ev": 0.07, "atoms_with_most_spin": [{"atom": "Hf12", "spin": 0.25, "bonds": "O at 2.04, O at 2.11, O at 2.11, O at 2.15, O at 2.15, O at 2.15 Å"}, {"atom": "La27", "spin": 0.23, "bonds": "O at 2.28, O at 2.39, O at 2.46, O at 2.47, O at 2.55, O at 3.05 Å"}, {"atom": "La37", "spin": 0.15, "bonds": "O at 2.30, O at 2.35, O at 2.36, O at 2.48, O at 2.55, O at 2.60 Å"}], "other_minima": [{"uncorrected_energy_over_this_in_hse06_ev": 0.23, "unpaired_electrons": 1}, {"uncorrected_energy_over_this_in_hse06_ev": 0.61, "unpaired_electrons": 1}], "unpaired_electrons_tried_in_either_method": [1], "starts": {"HSE06": 6, "r²SCAN": 13}, "largest_force_ev_per_angstrom": 0.011, "relaxed_positions_of_atoms_that_moved_over_0.15_angstrom": {"La27": [5.12, 4.3, 9.62], "O54": [6.71, 7.49, 7.68], "O64": [3.46, 5.23, 8.36], "O67": [6.92, 5.6, 10.52], "O107": [1.39, 2.04, 6.85]}}, {"charge": "−2", "unpaired_electrons": 0, "carriers": "bound", "lowest_of_the_charges_tried_at_fermi_levels": "above 4.83 eV", "correction_included_in_hse06_ev": 0.31, "trapped_pairs": [{"what": "a pair of electrons", "mainly_on": [{"atom": "Hf19", "share": 0.2, "bonds": "O at 2.01, O at 2.08, O at 2.13, O at 2.19, O at 2.30, O at 2.33 Å"}, {"atom": "Hf13", "share": 0.16, "bonds": "O at 2.07, O at 2.10, O at 2.11, O at 2.13, O at 2.17, O at 2.39 Å"}, {"atom": "La24", "share": 0.13, "bonds": "O at 2.32, O at 2.46, O at 2.49, O at 2.52, O at 2.68, O at 2.81, O at 2.86 Å"}]}], "unpaired_electrons_tried_in_either_method": [0], "starts": {"HSE06": 1, "r²SCAN": 16}, "largest_force_ev_per_angstrom": 0.019, "relaxed_positions_of_atoms_that_moved_over_0.15_angstrom": {"Hf5": [3.14, 10.81, 6.99], "Hf16": [2.35, 3.72, 7.46], "Hf20": [4.31, 4.81, 4.29], "La24": [7.13, 5.66, 1.64], "La27": [5.09, 4.17, 9.62], "La32": [2.88, 1.35, 10.11], "La35": [-1.13, 3.11, 4.65], "O42": [1.68, 3.36, 9.53], "O49": [0.91, 5.16, 7.6], "O51": [0.81, 0.8, 9.41], "O53": [3.6, 5.89, 11.0], "O55": [8.39, 3.63, 5.35], "O62": [1.87, 10.07, 2.73], "O71": [4.21, 3.22, 0.08], "O79": [1.57, 0.9, 0.92], "O80": [7.38, 10.49, 6.24], "O82": [4.94, 2.73, 4.07], "O87": [3.1, 5.81, 3.08], "O88": [3.86, 2.52, 8.25], "O92": [1.73, 11.5, 5.7], "O95": [6.37, 4.9, 4.1], "O97": [2.92, 3.04, 2.38], "O98": [4.92, 6.79, 1.5], "O99": [4.21, 11.43, 8.65], "O101": [0.59, 1.83, 3.44], "O105": [4.59, 12.44, 12.05], "O107": [1.19, 2.28, 6.65]}}]}